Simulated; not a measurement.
{"molecule": "Ga(NH2)3", "what": "The cross section and rate for the ionisation of triamidogallium by electrons, with its polarisability, in the gas", "formula": "H6GaN3", "ligands": {"NH2": "amido"}, "about": "Each species is calculated as one molecule in vacuum, in its lowest form found. Molecules are chosen to fill series, and some have never been made.", "series": ["The ions of M(NH2)3, in the gas", "The ions of Ga(NH2)2X, in the gas", "The ions of GaX3, in the gas", "The ions of GaH₃₋ₙ(NH2)ₙ, in the gas", "The ions of GaMe₃₋ₙ(NH2)ₙ, in the gas", "The ions of GaF₃₋ₙ(NH2)ₙ, in the gas", "The ions of GaCl₃₋ₙ(NH2)ₙ, in the gas", "The ions of Ga(NH2)ₙ, in the gas"], "method": {"structure": "The lowest form found of the neutral, a singlet, from starts that the learned potential OrbMol-v2 proposed. It was relaxed in ωB97X-D3(BJ), in PySCF.", "cross_section": "The binary-encounter-Bethe (BEB) model of Kim and Rudd (Phys. Rev. A 50, 3954), a formula with no fitted constant, on the binding and kinetic energies of Hartree–Fock orbitals from PySCF 2.15.1. Those are in def2-TZVP. The level with the largest share (100%) of the orbital that ωB97X-D3(BJ)'s ion lacks is moved to ωB97M-V's vertical ionisation energy, as is any that lies above that, and the others keep Hartree–Fock's energies, which are often too deep. The rates depend strongly on those levels, so they're rougher than the peak. It's the total over all the ions that a collision gives, but leaves out excitation followed by autoionisation. Orbitals of like energies are listed together. Atoms beyond Ne have that basis uncontracted, and SBKJC core potentials, after Huo and Kim (Chem. Phys. Lett. 319, 576). Ionisation from those cores is left out.", "on_G₀W₀'s_levels": "The same sum, on ωB97X-D3(BJ)'s orbitals in that basis, with their binding energies from PySCF's G₀W₀ (density-fitted, by analytic continuation), and with no level moved. Each estimates a band of the photoelectron spectrum, without spin–orbit coupling, though beyond about 20 eV a real band often breaks up into satellites. Levels that DFT puts deeper than 40 eV only keep DFT's energies, and are marked so. A level's make-up is Löwdin's, in the free atoms' orbitals.", "dipole_and_polarisability": "ωB97M-V without its VV10 term, in PySCF, with all electrons in x2c-TZVPPall and diffuse functions. The polarisability is the electronic part alone, from the dipole in small static fields."}, "checks_against_measurements": ["On 13 measured peak cross sections of main-group molecules (etchants, CO2 and halides of Si, Ga, Ge and Sn), BEB on Hartree–Fock's levels is off by a mean of 1.54 Å² (20.6%), and it misses the limits that were set beforehand (20% in values, 50% in their differences, and 85% of those with the right sign). Its mean signed error is -9.8%, and its largest is 3.71 Å². Its differences between related molecules are 38% off, and 10 of the 11 that are clearly not zero have the right sign. On those 13, BEB on G₀W₀'s levels is off by 22.7%, and misses the limits too. On 7 more (alcohols, oxides of nitrogen and C2H2), which are too few to judge, the two are off by 12.5% and 20.6%, or 16.1% and 19.5% with a rough value for SiMe4.", "The rates, and the cross sections away from the peak, aren't checked.", "On 240 measured photoelectron bands up to 20 eV, of 50 small closed-shell molecules with no metal (matched in order), G₀W₀ is off by a mean of 0.24 eV (1.6%) and at most 1.0 eV, which passes the limit of 3% that was set beforehand. On 58 measured first bands of closed shells, many with heavy atoms, G₀W₀ is off by a mean of 0.15 eV (1.3%) and at most 0.5 eV, which passes the limit of 3% that was set beforehand. Radicals' aren't checked.", "On 16 measured polarisabilities (of hydrides, halides, three metallocenes and OsO4), ωB97M-V is off by a mean of 0.31 Å³ (3.6%), which passes the limit of 6% that was set beforehand, as do its trends. It had no case like this one, so this counts as unchecked."], "vertical_ionisation_energy_eV": {"ωB97M-V": 9.26, "PBE0-D3(BJ)": 8.83, "r²SCAN-D4": 8.53, "B2GP-PLYP-D3(BJ)": 9.14, "CCSD(T)": 9.3}, "Hartree–Fock_orbitals_[binding_eV,kinetic_eV,electrons]": [[10.2, 43.9, 2, "moved to the ionisation energy"], [10.4, 43.8, 2], [11.3, 36.8, 2], [13.7, 49.6, 4], [16.9, 36.1, 4], [17.2, 35.4, 4], [29.3, 112.5, 6], [31.3, 351.5, 4], [31.8, 284.0, 6], [122.4, 166.7, 6], [178.4, 88.5, 2], [422.3, 601.9, 6]], "BEB_cross_section_Å²": {"10 eV": 0.0944, "12 eV": 0.591, "15 eV": 1.64, "20 eV": 3.7, "30 eV": 6.8, "50 eV": 9.57, "70 eV": 10.3, "100 eV": 10.3, "200 eV": 8.52, "500 eV": 5.31, "1000 eV": 3.34}, "its_peak": {"eV": 81, "Å²": 10.4}, "BEB_rate_coefficient_for_Maxwellian_electrons_m³_per_s": {"kT = 2 eV": {"value": 3e-16, "with_the_methods'_highest_and_lowest_ionisation_energies": [2.9e-16, 3.9e-16]}, "kT = 3 eV": {"value": 2.2e-15, "with_the_methods'_highest_and_lowest_ionisation_energies": [2.2e-15, 2.7e-15]}, "kT = 5 eV": {"value": 1.4e-14, "with_the_methods'_highest_and_lowest_ionisation_energies": [1.4e-14, 1.5e-14]}, "kT = 10 eV": {"value": 7e-14, "with_the_methods'_highest_and_lowest_ionisation_energies": [7e-14, 7.4e-14]}}, "on_G₀W₀'s_levels": {"G₀W₀_levels_[binding_eV,kinetic_eV,electrons,make-up]": [[9.4, 46.4, 4, "98% N 2p"], [10.4, 36.9, 2, "81% N 2p"], [12.8, 54.9, 4, "74% N 2p"], [15.9, 37.4, 4, "64% N 2p, 20% H 1s"], [16.3, 37.0, 4, "65% N 2p, 31% H 1s"], [25.0, 267.8, 4, "70% Ga 3d"], [25.4, 296.3, 2, "79% Ga 3d"], [25.8, 352.7, 4, "99% Ga 3d"], [26.6, 126.9, 4, "47% N 2s, 28% Ga 3d"], [26.7, 101.7, 2, "50% N 2s, 22% H 1s"], [104.6, 165.5, 6, "100% Ga 3p", "DFT's"], [155.4, 87.8, 2, "99% Ga 3s", "DFT's"], [391.1, 601.4, 6, "100% N 1s", "DFT's"]], "BEB_cross_section_Å²": {"10 eV": 0.147, "12 eV": 0.823, "15 eV": 2.06, "20 eV": 4.4, "30 eV": 7.73, "50 eV": 10.7, "70 eV": 11.4, "100 eV": 11.3, "200 eV": 9.39, "500 eV": 5.87, "1000 eV": 3.69}, "its_peak": {"eV": 80, "Å²": 11.5}, "BEB_rate_coefficient_for_Maxwellian_electrons_m³_per_s": {"kT = 2 eV": 3.9e-16, "kT = 3 eV": 2.8e-15, "kT = 5 eV": 1.7e-14, "kT = 10 eV": 8.1e-14}, "agreement": "Its first level, at 9.34 eV, is 1% above ωB97M-V's vertical ionisation energy. Its peak is 10% above that on Hartree–Fock's levels, and its rate at kT = 3 eV is 26% above theirs."}, "in_ωB97M-V": {"dipole_moment_D": 0.54, "mean_polarisability_Å³": 8.25}, "atoms_in_ωB97X-D3(BJ)_Å": "Ga 0.000 0.000 0.000; N -1.416 -1.035 -0.503; H -2.207 -0.634 -0.980; H -1.695 -1.836 0.040; N 1.228 -0.641 1.188; H 1.019 -1.430 1.777; H 1.884 -0.024 1.637; N 0.221 1.659 -0.730; H -0.271 1.916 -1.571; H 1.115 2.120 -0.692", "run_times": ["ωB97X-D3(BJ) relaxations of a neutral species, with its vibrations, and its single points in four functionals and with spin–orbit coupling, and its ions at that structure, its Hartree–Fock orbitals and its dipole in small fields, in PySCF (10 atoms): 328 s on 4 vCPUs (AMD EPYC).", "ωB97X-D3(BJ) single points of a neutral and its cation, with the neutral's Hartree–Fock orbitals and G0W0 levels, in PySCF (10 atoms): 49 s on 4 vCPUs (AMD EPYC)."]}